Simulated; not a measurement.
{"formula": "SrGaWO5", "space_group": "C2/c", "property": "electronic permittivity and Born charges", "method": {"name": "HSE06 perturbation theory, with the ions held, on the structure from r²SCAN+U (U = 3 eV on W), in its magnetic order", "program": "dft", "known_error": "In our tests of HSE06 on 15 magnetic insulators, beside four in which it gave no value or didn't finish, the electronic permittivity was typically 6% from the measured one, and no crystal's mean error was much over 10%, except in two compounds of Eu, whose values were 20 and 51% too high, but no tested crystal had a moment on a 4d or 5d metal."}, "notes": ["The indices and the reflectance, at normal incidence, hold well below the gap and above the vibrations, and the polarisability is by Clausius and Mossotti's relation. A single permittivity is a mean over directions, and the single index and the reflectance follow from the mean electronic permittivity. The principal indices are listed lowest first, and the birefringence is their spread.", "Tensors have x along a and y in the plane of a and b, and a Born tensor is that of the atom at its site's listed position, with a row for each direction of the field. An element's sites are numbered in the structure's order.", "The values leave out spin–orbit coupling.", "The remaining notes are on the crystal's structure and ground state.", "The gap in r²SCAN+U may be too narrow, but a U on Mo or W can also open a gap in a crystal that is really a metal.", "The magnetic orders were compared without spin–orbit coupling, which is strong on W, and can change which is lowest.", "r²SCAN+U can choose the wrong magnetic order, or give one to a crystal that really has none.", "A U can give moments to a compound with one d electron that really has none, as it does the metal SrVO₃, and VO₂, whose ions really pair."], "caution": "Some of these results are doubtful; see the notes after them.", "values": {"electronic_permittivity": 4.88, "refractive_index": 2.21, "principal_refractive_indices": [1.978, 1.979, 2.612], "birefringence": 0.634, "reflectance_below_the_gap": 0.142, "electronic_polarisability_Å3_per_formula_unit": 14.7, "electronic_permittivity_tensor": [[4.32, 0, -1.01], [0, 3.92, 0], [-1.01, 0, 6.41]], "born_charges_e": [{"site": "Sr", "mean": 2.51, "tensor": [[2.58, 0, 0.29], [0, 2.66, 0], [0.3, 0, 2.3]]}, {"site": "Ga", "mean": 3.2, "tensor": [[3.13, 0, 0.7], [0, 3.52, 0], [-0.04, 0, 2.94]]}, {"site": "W", "mean": 6.71, "tensor": [[6.43, 0.22, -0.99], [0.76, 5.59, 0.24], [0.9, 0.73, 8.11]]}, {"site": "O1", "mean": -2.88, "tensor": [[-1.57, 0, 2.2], [0, -1.59, 0], [1.02, 0, -5.49]]}, {"site": "O2", "mean": -2.2, "tensor": [[-1.71, 0.04, -0.06], [-0.1, -2.99, -0.65], [-0.07, -0.73, -1.88]]}, {"site": "O3", "mean": -2.57, "tensor": [[-3.58, -0.79, -1.05], [-0.98, -2.09, -0.4], [-1.02, -0.49, -2.05]]}]}, "structure": {"cell": {"a": 6.904, "b": 9.228, "c": 7.52, "beta": 114.71}, "sites": [["Sr", "4e", 0, 0.3258, 0.25], ["Ga", "4e", 0, 0.6898, 0.25], ["W", "4a", 0, 0, 0], ["O", "4e", 0, 0.0573, 0.25], ["O", "8f", 0.0937, 0.2046, 0.5949], ["O", "8f", 0.2046, 0.4408, 0.9053]], "relaxed_in": "r²SCAN+U (U = 3 eV on W)", "starting_structure": "a calculated one from the Alexandria database"}, "ground_state": {"method": "r²SCAN+U", "program": "dft", "energy_above_hull_meV_per_atom": 64, "magnetic_order": "antiferromagnetic"}, "notes_on_the_results": {"notes": ["Those differ slightly, which adds to the error of any difference between the runs, and can by itself fail a check.", "The field's k-mesh was a little too coarse. So HSE06's response is corrected by half of the change that PBEsol+U shows from that mesh to a converged one, since HSE06's electronic permittivity changed by about that share in our tests. Uncorrected, the mean electronic permittivity is 4.85.", "Where the gap without exact exchange is narrow or closed, as it is here, HSE06's electronic permittivity can be far off.", "The structure's stability wasn't tested in HSE06. In r²SCAN+U a vibration at Γ is imaginary, at 114i cm⁻¹.", "The remaining notes are on the crystal's structure and ground state.", "The lowest calculated mixture of competing phases rests on the fitted energy of W, with which that metal's compounds are usually off by 0.1 eV for each of its atoms, and seldom by over 0.3. Alloys and other metal-rich compounds of W are left out in r²SCAN+U, and one of them might lower the mixture."]}, "run_times": {"this_property": ["HSE06 single point (32 atoms, 12 k-points, spin-polarised): 6.5 min on 16 vCPUs (Intel Xeon).", "HSE06 DFPT permittivity and Born charges with their ground state (32 atoms, 12 k-points, spin-polarised): 56 min on 32 vCPUs (Intel Xeon).", "PBEsol+U single point, 2 runs (32 atoms, 24 k-points, spin-polarised): 19 to 31 s each on 4 vCPUs (AMD EPYC).", "PBEsol+U single point (32 atoms, 90 k-points, spin-polarised): 61 s on 16 vCPUs (Intel Xeon).", "PBEsol+U search for the lowest filling of the orbitals (32 atoms, 8 k-points, spin-polarised, light settings): 2.4 min on 4 vCPUs (AMD EPYC).", "PBEsol+U single point with band energies, 3 runs (32 atoms, 90 k-points, spin-polarised): from 49 s (bands at 17 k-points) to 89 s (bands at 71 k-points) on 16 vCPUs (Intel Xeon), summing to 3.2 min.", "PBEsol+U DFPT permittivity and Born charges with their ground state (32 atoms, 12 k-points, spin-polarised): 2.5 min on 16 vCPUs (Intel Xeon).", "PBEsol+U DFPT permittivity and Born charges with their ground state (32 atoms, 40 k-points, further k-points of its own for the field's response, spin-polarised): 6.0 min on 16 vCPUs (Intel Xeon).", "Together these used 35 vCPU-hours."]}}